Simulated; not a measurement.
{"formula": "Ca3Co4O9", "space_group": "P1", "property": "band gap", "method": {"name": "HSE06, without phonons or spin–orbit coupling", "program": "dft", "known_error": "In our tests on 44 magnetic insulators of 3d metals, HSE06 missed the measured gap, mostly an edge of absorption, by 0.7 eV on average, and was usually too wide."}, "notes": ["Excitations within a partly filled d shell can absorb light far below this gap.", "Coordinates of k are in the reciprocal axes of the conventional cell.", "The remaining notes are on the crystal's structure and ground state.", "r²SCAN+U can choose the wrong magnetic order, or give one to a crystal that really has none.", "With a U, an order of the d orbitals can distort a crystal far more than it really does."], "caution": "The crystal's structure or ground state is in some doubt; see the notes after the results.", "structure": {"cell": {"a": 5.292, "b": 10.953, "c": 11.038, "alpha": 81.24, "beta": 89.99, "gamma": 89.58}, "sites": [["Ca", "1a", 0, 0, 0], ["Ca", "1a", 0.0001, 0.578, 0.5774], ["Ca", "1a", 0.002, 0.8403, 0.3184], ["Ca", "1a", 0.0207, 0.1634, 0.4193], ["Ca", "1a", 0.0237, 0.6772, 0.8967], ["Ca", "1a", 0.0517, 0.3271, 0.0493], ["Ca", "1a", 0.0538, 0.5158, 0.2655], ["Ca", "1a", 0.9584, 0.9201, 0.6586], ["Ca", "1a", 0.9989, 0.2606, 0.7405], ["Co", "1a", 0.4696, 0.1152, 0.6447], ["Co", "1a", 0.471, 0.7243, 0.6724], ["Co", "1a", 0.4728, 0.9033, 0.8702], ["Co", "1a", 0.4729, 0.936, 0.4467], ["Co", "1a", 0.4896, 0.1905, 0.916], ["Co", "1a", 0.4911, 0.6496, 0.4001], ["Co", "1a", 0.5224, 0.066, 0.1894], ["Co", "1a", 0.5241, 0.7857, 0.1306], ["Co", "1a", 0.529, 0.4635, 0.797], ["Co", "1a", 0.5298, 0.3775, 0.5253], ["Co", "1a", 0.5744, 0.3163, 0.2671], ["Co", "1a", 0.5748, 0.5428, 0.0491], ["O", "1a", 0.2415, 0.311, 0.2713], ["O", "1a", 0.245, 0.5254, 0.0464], ["O", "1a", 0.2891, 0.9953, 0.3097], ["O", "1a", 0.2896, 0.8431, 0.0078], ["O", "1a", 0.2918, 0.0223, 0.5539], ["O", "1a", 0.2926, 0.8176, 0.7643], ["O", "1a", 0.2952, 0.2671, 0.5907], ["O", "1a", 0.2951, 0.5747, 0.7284], ["O", "1a", 0.313, 0.3308, 0.866], ["O", "1a", 0.3139, 0.1282, 0.0629], ["O", "1a", 0.3155, 0.5099, 0.4504], ["O", "1a", 0.3161, 0.7093, 0.2518], ["O", "1a", 0.3519, 0.0745, 0.8157], ["O", "1a", 0.3526, 0.7649, 0.5016], ["O", "1a", 0.7211, 0.421, 0.6607], ["O", "1a", 0.7217, 0.9216, 0.1589], ["O", "1a", 0.7408, 0.1628, 0.2525], ["O", "1a", 0.7517, 0.4217, 0.1582], ["O", "1a", 0.7531, 0.679, 0.0736], ["O", "1a", 0.7614, 0.3493, 0.4114], ["O", "1a", 0.7613, 0.4908, 0.9106], ["O", "1a", 0.8027, 0.125, 0.6356], ["O", "1a", 0.8033, 0.9387, 0.4602], ["O", "1a", 0.8042, 0.7147, 0.6832], ["O", "1a", 0.8039, 0.899, 0.859], ["O", "1a", 0.8237, 0.1895, 0.9318], ["O", "1a", 0.8256, 0.6511, 0.3857]], "relaxed_in": "r²SCAN+U (U = 2.3 eV on Co)", "starting_structure": "a calculated one from the Materials Project"}, "values": {"band_gap_eV": 2.92, "gap_type": "direct", "valence_top_at": "zone-boundary point k = (0, 0.5, 0.5)", "conduction_bottom_at": "zone-boundary point k = (0, 0.5, 0.5)", "least_direct_gap_eV": 2.92, "sizes_of_the_largest_moments_within_atomic_spheres_μB": {"Co": 2.87, "O": 0.35}}, "ground_state": {"method": "r²SCAN+U", "program": "dft", "energy_above_hull_meV_per_atom": 117, "band_gap_eV": 1.62, "magnetic_order": "ferrimagnetic"}, "notes_on_the_results": {"notes": ["Both edges belong to the spin of the negative moments.", "The conduction bands are as low at Γ, to within 0.01 eV.", "The remaining notes are on the crystal's structure and ground state.", "The crystal's relaxation began in space group Cmm2 with 48 atoms in the primitive cell, and didn't keep that symmetry.", "Its opposed Co moments are equal, as in an antiferromagnet, and it counts as ferrimagnetic only because no symmetry relates their sites.", "The electrons with a U may settle in several states, and the search for others didn't end, so a lower one may have been missed."]}, "run_times": {"this_property": ["HSE06 single point with band energies (48 atoms, 12 k-points, bands at 6 k-points, spin-polarised): 8.2 min on 32 vCPUs (Intel Xeon)."]}}